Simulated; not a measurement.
{"material": "amorphous In₇₆Zn₂₄ oxide", "family": "amorphous oxide semiconductors", "design": {"base": "In", "second": "Zn", "second_percent": 24, "third": null, "third_percent": 0, "fourth": null, "fourth_percent": 0}, "nominal_atomic_percent": {"In": 31.93, "O": 57.98, "Zn": 10.08}, "method": "One cell of this glass, which learned potentials quenched from the melt and DFT then relaxed. One cell's values scatter about the glass's. Springs kept the hot anions from pairing. So fast a quench leaves more disorder than a real glass has, and the composition may really crystallise or unmix. VASP then calculated the cells in r²SCAN+rVV10 at one k-point, without spin. A cell counts as relaxed if no force is over 0.15 eV/Å. A learned potential proposes how the ions follow a strain or a field, and directions in which it slides are pinned. That can leave one cell's modulus a fifth too high. The moduli are Voigt's averages, an upper bound. Neighbours are counted within 1.32 times the cation's usual distance to its three nearest anions, and their means are over the cations. The mean bond length averages each kind of bond's median. The formation energy is from the elements' crystals and molecules, whose runs had their own cutoff and k-meshes, with no correction. The electrons' responses are plain r²SCAN's. ε∞ is from our DFT code, by perturbation theory on a 3×3×3 mesh, with the cells as VASP had relaxed them. The ions' part of κ is VASP's, with Born charges from a finite field at one k-point. The spectrum is VASP's, of independent electrons on a 3×3×3 mesh, with the empty bands raised by HSE06's shift. Tauc's line is fitted where α is 30,000 to 200,000 per cm, and no gap is given where it ends well below the cells' lowest transitions. The index is at 633 nm, from our DFT code's ε∞, with that spectrum's dispersion.", "check_against_measurements": {"summary": "Against measurements on dense films and bulk glasses of oxides and oxynitrides, this method's mean error, and its root-mean-square error in a change, were: density 1% low and 5% (45 cases); Young's modulus 18% low and 21% (29 cases); index 1% high and 3% (34 cases); dielectric constant κ 3% low and 37% (76 cases); Tauc gap 13% low and 23% (31 cases, and 1 with no value). Over amorphous materials of all sorts, they were 1% high and 2% for 50 bond lengths, and 1% high and 13% for 53 coordination numbers. No formation energy or thermal conductivity was compared. Those cases had ε∞ from VASP's finite field at one k-point, so the index and κ with our DFT code's ε∞ haven't been compared with measurements.", "properties": {"density": {"bar": "met", "least_change_taken_as_resolved": "12%"}, "Young's modulus": {"bar": "missed, with an error in a change of 21% (23% among films), against a bar of 11% and 64% for predicting no change", "least_change_taken_as_resolved": "26%"}, "refractive index": {"bar": "missed, with an error in a change of 4.1% among films, against a bar of 3.5% and 19% for predicting no change", "least_change_taken_as_resolved": "7%"}, "dielectric constant κ": {"bar": "missed, with an error in a change of 37% (45% among films), against a bar of 15% and 90% for predicting no change", "least_change_taken_as_resolved": "57%"}, "mean bond length": {"bar": "missed, with an error in a change of 2.7% among films, against a bar of 2% and 22% for predicting no change", "least_change_taken_as_resolved": "4%"}, "mean coordination number": {"bar": "missed, with an error in a change of 13% (15% among films), against a bar of 10% and 69% for predicting no change", "least_change_taken_as_resolved": "17%"}}}, "atoms_in_the_cell": {"In": 32, "O": 58, "Zn": 10}, "density_g_per_cm3": 6.739, "youngs_modulus_gpa": 116.645, "mean_coordination": 5.357, "mean_bond_length_angstrom": 2.134, "formation_energy_ev_per_atom": -1.747, "static_dielectric_constant": 15.712, "refractive_index": 2.25, "bulk_modulus_gpa": 111.674, "shear_modulus_gpa": 43.986, "electronic_dielectric_constant": 4.626, "hse06_gap_between_levels_at_gamma_ev": 1.86, "failures": [], "structure_from_the_learned_potential": {"cubic_cell_side_angstrom": 10.921, "positions_angstrom": {"In": [[4.674, 7.283, 2.544], [8.701, 8.533, 6.667], [2.403, 5.532, 5.494], [5.915, 6.258, 6.413], [0.726, 4.516, 9.349], [7.543, 3.537, 5.424], [9.301, 0.918, 4.969], [4.377, 5.027, 0.163], [3.318, 6.451, 8.365], [6.097, 8.289, 9.119], [3.531, 8.887, 6.063], [0.304, 8.019, 4.514], [1.244, 2.873, 6.655], [7.67, 4.9, 1.227], [9.474, 1.836, 1.814], [8.955, 10.316, 9.889], [6.534, 1.628, 2.565], [6.28, 9.609, 4.509], [6.966, 0.492, 7.453], [8.034, 6.844, 3.976], [4.387, 1.48, 5.263], [0.696, 8.844, 7.867], [3.695, 0.322, 8.358], [7.426, 4.955, 8.893], [8.121, 9.096, 1.584], [10.396, 4.487, 3.774], [4.57, 3.483, 8.141], [3.351, 10.313, 2.996], [10.85, 7.183, 1.379], [2.178, 4.87, 2.388], [0.428, 10.248, 1.947], [3.052, 8.285, 10.82]], "O": [[9.401, 4.458, 8.484], [1.338, 8.678, 1.003], [5.665, 2.818, 4.295], [8.125, 1.299, 9.313], [8.35, 2.429, 3.713], [9.034, 5.668, 2.557], [5.814, 3.947, 9.915], [7.728, 2.851, 1.04], [0.102, 1.36, 6.022], [10.017, 7.386, 8.001], [8.231, 1.937, 6.629], [7.176, 6.823, 8.005], [6.681, 5.35, 4.629], [1.083, 4.941, 7.226], [4.273, 9.121, 1.463], [9.533, 4.243, 5.584], [1.539, 9.549, 3.833], [6.988, 9.487, 10.76], [3.29, 2.268, 6.958], [7.917, 10.41, 5.518], [2.988, 4.568, 9.401], [3.129, 6.451, 1.226], [1.934, 7.724, 9.114], [2.608, 0.971, 4.447], [4.408, 9.657, 9.599], [7.884, 6.11, 10.562], [1.898, 7.483, 5.972], [6.759, 8.118, 2.831], [4.687, 7.785, 7.339], [9.609, 6.941, 5.335], [9.507, 8.479, 0.095], [10.731, 10.418, 8.84], [10.356, 0.537, 0.412], [5.324, 1.318, 0.772], [4.022, 5.205, 6.804], [2.192, 0.681, 1.798], [5.092, 10.713, 6.378], [10.612, 9.428, 6.024], [3.692, 5.694, 3.807], [7.665, 9.58, 8.2], [4.34, 8.666, 4.194], [4.685, 6.888, 9.987], [6.43, 4.18, 7.172], [10.628, 0.782, 3.305], [8.0, 0.16, 2.181], [0.372, 2.555, 8.692], [6.987, 7.91, 5.53], [10.906, 5.785, 10.762], [0.277, 3.316, 2.232], [5.449, 1.529, 8.564], [3.437, 3.56, 1.437], [2.619, 1.217, 9.866], [9.901, 8.552, 2.787], [2.312, 10.181, 7.102], [5.739, 5.423, 1.861], [1.54, 3.848, 4.6], [5.257, 0.257, 3.565], [0.744, 6.202, 3.19]], "Zn": [[1.399, 1.943, 3.222], [6.574, 2.065, 10.299], [9.493, 6.913, 9.788], [5.331, 10.375, 0.304], [3.327, 1.789, 0.624], [9.355, 2.46, 8.214], [0.746, 0.895, 9.784], [1.188, 10.796, 5.454], [5.194, 4.51, 3.549], [10.062, 5.623, 6.907]]}}, "structure_relaxed_by_dft": {"cubic_cell_side_angstrom": 10.9, "positions_angstrom": {"In": [[4.661, 7.266, 2.54], [8.667, 8.494, 6.668], [2.389, 5.526, 5.474], [5.902, 6.25, 6.381], [0.727, 4.502, 9.339], [7.548, 3.541, 5.422], [9.285, 0.908, 4.95], [4.367, 5.01, 0.164], [3.297, 6.429, 8.337], [6.079, 8.27, 9.106], [3.533, 8.876, 6.055], [0.299, 8.004, 4.52], [1.233, 2.868, 6.638], [7.655, 4.903, 1.209], [9.466, 1.852, 1.805], [8.937, 10.3, 9.865], [6.522, 1.64, 2.554], [6.269, 9.595, 4.481], [6.954, 0.49, 7.432], [8.038, 6.855, 3.942], [4.384, 1.484, 5.251], [0.698, 8.822, 7.836], [3.682, 0.327, 8.333], [7.42, 4.962, 8.871], [8.092, 9.101, 1.582], [10.362, 4.454, 3.776], [4.566, 3.476, 8.12], [3.344, 10.29, 2.987], [10.79, 7.138, 1.413], [2.17, 4.856, 2.39], [0.422, 10.224, 1.935], [3.024, 8.259, 10.808]], "O": [[9.392, 4.451, 8.493], [1.31, 8.629, 1.024], [5.677, 2.811, 4.29], [8.11, 1.296, 9.286], [8.375, 2.473, 3.697], [9.045, 5.661, 2.524], [5.813, 3.947, 9.894], [7.716, 2.85, 1.032], [0.097, 1.352, 6.005], [10.005, 7.37, 7.993], [8.217, 1.933, 6.608], [7.176, 6.823, 7.969], [6.705, 5.342, 4.603], [1.099, 4.942, 7.218], [4.253, 9.096, 1.455], [9.554, 4.204, 5.609], [1.536, 9.519, 3.824], [6.967, 9.485, 10.739], [3.282, 2.26, 6.942], [7.888, 10.398, 5.505], [2.984, 4.544, 9.39], [3.108, 6.428, 1.224], [1.925, 7.708, 9.099], [2.613, 0.966, 4.431], [4.384, 9.638, 9.575], [7.846, 6.141, 10.54], [1.892, 7.475, 5.989], [6.729, 8.103, 2.808], [4.681, 7.764, 7.327], [9.59, 6.905, 5.33], [9.491, 8.474, 0.113], [10.718, 10.385, 8.829], [10.322, 0.538, 0.404], [5.32, 1.323, 0.775], [4.016, 5.186, 6.775], [2.179, 0.666, 1.782], [5.074, 10.684, 6.363], [10.565, 9.41, 6.014], [3.696, 5.687, 3.806], [7.643, 9.56, 8.188], [4.331, 8.647, 4.184], [4.671, 6.865, 9.962], [6.424, 4.178, 7.155], [10.613, 0.783, 3.288], [7.991, 0.173, 2.221], [0.377, 2.547, 8.674], [6.97, 7.899, 5.5], [10.885, 5.762, 10.758], [0.289, 3.327, 2.207], [5.438, 1.527, 8.54], [3.447, 3.546, 1.459], [2.622, 1.219, 9.847], [9.832, 8.515, 2.821], [2.298, 10.166, 7.085], [5.73, 5.418, 1.853], [1.55, 3.816, 4.584], [5.246, 0.265, 3.548], [0.746, 6.185, 3.231]], "Zn": [[1.407, 1.946, 3.218], [6.559, 2.061, 10.27], [9.482, 6.912, 9.778], [5.298, 10.361, 0.297], [3.325, 1.786, 0.628], [9.342, 2.453, 8.195], [0.747, 0.891, 9.772], [1.187, 10.778, 5.432], [5.197, 4.501, 3.54], [10.049, 5.62, 6.906]]}}, "run_times": ["melt and quench on the learned potential PET-MAD-S 1.6, 2 runs (100 atoms): 2,387 to 3,809 s each on 16 vCPUs (Intel Xeon).", "r²SCAN response to a field in our DFT code, 4 runs (100 atoms): 30 to 35 s each on one H100."]}